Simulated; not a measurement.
{"formula": "Zr3Pt", "space_group": "Pm-3n", "property": "electric field gradients and quadrupole couplings", "method": {"name": "r²SCAN", "program": "dft", "known_error": "In our tests on 74 crystals, 83 quadrupole couplings of various elements lay typically 10% from the measured ones, and within 25% four times in five, though small ones can be far off."}, "notes": ["The gradients are for atoms at rest. Vzz is the tensor's principal value of largest size. A coupling is the size of eQVzz/h, for the isotope's tabulated quadrupole moment Q (Stone, IAEA, INDC(NDS)-0833, 2021).", "Spin–orbit coupling is left out, which can move the gradients at and beside Pt. In our tests it moved some heavy elements' by next to nothing, and Bi's in Bi₂Se₃ by over half."], "caution": "The crystal's structure or ground state is in some doubt; see the notes after the results.", "values": {"sites": {"Zr": {"Vzz_1e21_V_per_m2": 15.1, "asymmetry": 0.0, "Vzz_axis": "along ⟨100⟩ (towards a neighbouring Zr)", "isotope": "91Zr", "quadrupole_coupling_size_MHz": 64.2, "highest_NQR_line_MHz": 19.3}, "Pt": {"Vzz_1e21_V_per_m2": 0.0}}}, "structure": {"cell": {"a": 5.442}, "sites": [["Zr", "6c", 0.25, 0, 0.5], ["Pt", "2a", 0, 0, 0]], "relaxed_in": "r²SCAN", "starting_structure": "a calculated one from the Alexandria database"}, "ground_state": {"method": "r²SCAN", "program": "dft", "energy_above_hull_meV_per_atom": 31, "magnetic_order": "none"}, "notes_on_the_results": {"notes": ["Among the atoms of Zr, Vzz lies along 3 different directions.", "The remaining notes are on the crystal's structure and ground state.", "The crystal lies 31 meV per atom above another structure of this formula, one from our own calculations in space group I-42m."]}, "run_times": {"this_property": ["r²SCAN single point with electric field gradients, 2 runs (8 atoms): 13 s (1,372 k-points) and 23 s (2,916 k-points) on 4 vCPUs (AMD EPYC)."]}}